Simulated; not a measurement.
{"formula": "Sr4CoRuO8", "space_group": "Cmmm", "property": "magnetic ground state among collinear orders", "method": {"name": "r²SCAN+U (U = 2.3 eV on Co)", "program": "dft", "known_error": "On oxides and halides with a U in our tests, it told rightly whether a magnet has a net moment or is an antiferromagnet in 158 of 184, missed measured ordered moments by 0.3 μB on average, and gave an order to 10 of 11 that really have none. Its competing phases and elements may have used any of our builds. Put on one zero, their energies agreed within 0.13 meV per atom in nine of ten, but about one magnetic run in fifty ended in another state."}, "notes": ["The moments are spins alone, and a site's is that within a sphere whose radius is about 0.4 of its atom's shortest bond. That holds only a third to three quarters of a 4d or 5d ion's spin.", "A label such as O1 counts that element's sites, in the structure's order."], "caution": "Some of these results are doubtful; see the notes after them.", "values": {"magnetic_order": "antiferromagnetic", "kind_of_order_is_decided_in_this_method": false, "net_moment_μB_per_formula_unit": 0.0, "site_moments_μB": {"Co": [2.98, -2.98], "Ru": [1.57, -1.57], "O1": [0.24, -0.24], "O2": [0.09, -0.09], "O3": [0.21, -0.21]}, "list_of_orders": [{"order": "the ground state's order (spins opposed in none of the Co–Ru pairs at 3.94 Å, none of the Co–Co pairs at 5.57 Å and all at 6.79 Å)", "energy_meV_per_magnetic_atom": -2.3}, {"order": "parallel spins", "energy_meV_per_magnetic_atom": 0}, {"order": "spins opposed in half of the Co–Ru pairs at 3.94 Å, half of the Co–Co pairs at 5.57 Å and all at 6.79 Å", "energy_meV_per_magnetic_atom": 12.9}, {"order": "Co opposed to Ru (spins opposed in all of the Co–Ru pairs at 3.94 Å, none of the Co–Co pairs at 5.57 Å and none at 6.79 Å)", "energy_meV_per_magnetic_atom": 78}]}, "structure": {"cell": {"a": 5.569, "b": 12.38, "c": 5.567}, "sites": [["Sr", "4i", 0, 0.357, 0], ["Sr", "4j", 0, 0.1415, 0.5], ["Co", "2a", 0, 0, 0], ["Ru", "2c", 0.5, 0, 0.5], ["O", "4i", 0, 0.1567, 0], ["O", "4j", 0, 0.3391, 0.5], ["O", "8o", 0.2553, 0, 0.2553]], "relaxed_in": "r²SCAN+U (U = 2.3 eV on Co)", "starting_structure": "a guess, made by putting other elements into another crystal's structure, and relaxing or resizing it with learned potentials"}, "ground_state": {"method": "r²SCAN+U", "program": "dft", "energy_above_hull_meV_per_atom": 0}, "notes_on_the_results": {"notes": ["By their coarse meshes of k-points, the list's energies can be several meV off.", "Spins are parallel out to 5.57 Å, and opposed in all of the Co–Co pairs at 6.79 Å and in all of the Co–Ru pairs at 6.79 Å. The spins form alternating (010) layers, 6.2 Å apart. The pairs that O bridges at over 140° are Co–O–Ru at 3.94 Å (180°), all parallel.", "This is the lowest state found from nine collinear starts. The list's distances and energies, per Co or Ru atom, are from rougher runs with fewer k-points, on the structure relaxed from parallel spins. With the full k-points, and relaxed only where that promised a gain, this state lies 2.2 meV per Co or Ru atom below parallel spins. Relaxing this order promised next to no gain, so its structure is the one to which the parallel start relaxed. The list leaves out further states, from +13.1 up.", "The electrons with a U may settle in several states, and this is the lowest that a search found in this cell.", "The crystal has moments on Ru, which has no U, and in our tests on such compounds the gap in r²SCAN+U was typically a third of HSE06's.", "The ground state leaves out spin–orbit coupling, which is strong on Ru, and can change or remove the moments, and with them the order and any gap."]}}